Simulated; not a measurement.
{"subject": "A step of wet etching: the Si–Si bond of SiH(SiH₃)₂–SiH₃, attacked in water by HO₂⁻, as an oxidant, with 2 further water molecules", "context": "The cluster is a free molecule that stands for one site of silicon, with no lattice to hold it. The etchant is met in the SC-1 clean. Clusters and etchants are crossed systematically, so this needn't be a workable etch, and one step's rate isn't a film's etch rate.", "cluster_smiles": "[SiH3][SiH:1]([SiH3])[SiH3:2]", "etchant_smiles": "[O-:3][OH:4]", "numbered_atoms": "1 is the centre, 2 leaves it, and 3 or an atom like it attacks, and parts from 4. Protons on N, O, S and halogens are free to move, so the names are of the starting forms.", "total_charge": -1, "method": {"search": "A learned potential (OrbMol-v2), with a correction for the solvent that we fitted to DFT, searched at random for the complexes, intermediates and saddles, with protons passing directly or by way of the other molecules. It kept only paths on which the named etchant breaks the named bond, though a water may bind the centre too, and which leave the cluster's other bonds whole. So an attack by another of the molecules, on another bond or on a capping group may be faster. Most of that search ran on a quicker network that we taught to copy the potential, which then refined the lowest. All structures are closed shells, so no path by way of radicals, or of the solid's own electrons and holes, was searched.", "structures_and_vibrations": "B3LYP-D4 in PySCF, in a C-PCM continuum of water with SMD's radii (but at least 2 Å for metals), then converged the lowest candidates, followed each saddle downhill to both its ends by relaxations in short steps, and gave the vibrations, by differences of its forces. Its basis is def2-SVP on H to F, and def2-TZVP on heavier atoms without the main groups' f functions, with diffuse functions on N, chalcogens and halogens. Every structure, vibration and energy here is from DFT or beyond. ", "energies": "Final energies are single points by PySCF, in the def2-TZVPD basis with density fitting, in SMD's continuum of water at 25 °C, with SMD18's radii for Br and I and at least 2 Å for each metal. Elements past Kr have def2's scalar-relativistic core potentials, and there is no other relativity, no spin–orbit coupling and no counterpoise correction. The second continuum is C-PCM, with 1.2 times the van der Waals radii (1.32 Å for H, and at least 2.4 Å for metals) and no surface tensions. The values in a vacuum are on the same structures. There most ions with two or more negative charges don't bind their last electrons, which only the basis holds in. CCSD(T) is a composite estimate of its basis limit in a vacuum, with ωB97M-V's solvation energy added: Hartree–Fock in quadruple zeta, MP2's correlation extrapolated from triple and quadruple zeta (both by PySCF), and Psi4's DLPNO-CCSD(T) less its local MP2 in triple zeta, with its normal cut-offs, but for a tight one on pairs and looser ones on triples. The bases are jun-cc-pV(n+d)Z for H, B to F and Al to Cl, cc-pwCVnZ for the d block, and aug-cc-pwCVnZ less its highest diffuse shell for the heavier p block, with core potentials from Cu on. The d block's outer cores and the heavier p block's d shells are correlated, and other cores are frozen. On 14 small reactions of ours, the local approximation was 0.014 eV (0.6% of their mean size) from canonical CCSD(T) on average, and at most 0.04 eV (3%), and bound every complex a little too weakly.", "charges_and_bond_orders": "Charges, Wiberg's bond orders (both in intrinsic atomic orbitals) and frontier levels are ωB97M-V's in SMD. Atoms are numbered by their lines in that point's own structure, and angles are in degrees.", "free_energies": "A free energy adds to each method's energy the zero-point and thermal terms of a rigid rotor and harmonic oscillator, with Grimme's free-rotor entropy for soft modes, at 1 mol/L. Each state is the lowest arrangement that was found for it, with no symmetry number or entropy of conformers, so values are for one bond. Changes of conformer and of hydrogen bonds, the moves of protons away from an intermediate's centre or within the reactants' and products' complexes, and a metal's uptake of water are all taken to be fast.", "barriers_and_rates": "The barrier is the largest rise in free energy along the path, from the separate reactants, their complex, or any intermediate that is reached before that rise's top. B3LYP-D4, with estimated thermal terms, judges which minima off the path are so reached. But where such a minimum seemed deep enough to raise the barrier, and its way in lay within about 30 kJ/mol of that top, ωB97M-V at 25 °C settles it for all methods. Every method's barrier is along the path that is lowest by ωB97M-V, which needn't be its own lowest. Rates are Eyring's, with no tunnelling or recrossing. The continuum is that of pure water at 25 °C at every temperature, which is a rough stand-in for a hot or concentrated bath, and its own entropy is counted in the energy. Bringing molecules together costs a gas's entropy here, so a barrier from the separate reactants probably grows too fast with temperature, by roughly 15 kJ/mol in 100 K, and these rates give no reliable activation energy."}, "known_errors": "These calculations missed their check against measurements, in every method. On 31 measured rates of molecules in water, ωB97M-V's barriers are 13 kJ/mol (17%) off on average, which is over a hundredfold in rate. It orders 49 of 53 clearly different pairs of molecules' rates rightly, but its differences are about as far off as the measured ones are large. Against 19 etch rates of Si, Ge and their compounds, each taken as one site's barrier, it's 27 kJ/mol (30%) off, and orders only 16 of 21 clear pairs rightly, so it doesn't predict selectivities. Its 22 activation energies are 30 kJ/mol (51%) too low on average. No molecule tested an oxidation, fluoride's attack on Si, or any bond of Si or Ge but Si–O, and nothing tested HfO₂, ZrO₂, a low-k film or any III–V compound but AlN. For Si–Si and Si–H bonds, ωB97M-V's barriers are 4 kJ/mol (5%) off on average against five etch rates of silicon, in baths with no oxidant. In our oxidations by peroxides, ωB97M-V is on average 14 kJ/mol (about 12% of the barrier) above CCSD(T) at 100 highest saddles whose O–O is over 1.7 Å, by up to 49, but on average level with it at 292 shorter ones. So a barrier with a long O–O is probably too high, and its choice between two mechanisms with unlike O–O lengths is unreliable. The products' complex is the lowest oxidised form that was found, which may lie further steps beyond the last saddle. In our own tests, three new searches in place of the one, with an earlier and less thorough way of following them up, moved 102 barriers by 4 kJ/mol (6%) on average, 13 of them by over 10, and by at most 26. Converging and vibrating the structures again in a triple-zeta basis on every atom moved 21 smaller cases' barriers by 1.2 kJ/mol (1.4%) on average, and by at most 4. The forces leave out the grid's response. Adding it, on a finer grid, moved 34 structures' free energies by 0.3 kJ/mol on average (0.4% of a typical barrier), and by at most 3.", "separate_reactants": {"about": "The zero of every level is the cluster alone at 1 mol/L, and the etchant together with its waters at 1 mol/L, each in the continuum.", "cluster": {"centre": "Si2", "centre's_charge": -0.0, "centre's_neighbours": [{"atoms": "Si2–Si4", "group": "SiH₃, which leaves", "length_ang": 2.346, "bond_order": 1.0, "charge": 0.41}, {"atoms": "Si2–Si1", "group": "SiH₃", "length_ang": 2.346, "bond_order": 1.0, "charge": 0.41, "angle_from_the_leaving_atom": 110}, {"atoms": "Si2–Si3", "group": "SiH₃", "length_ang": 2.346, "bond_order": 1.0, "charge": 0.41, "angle_from_the_leaving_atom": 110}, {"atoms": "Si2–H8", "group": "H", "length_ang": 1.491, "bond_order": 0.96, "charge": -0.09, "angle_from_the_leaving_atom": 109}], "highest_filled_eV": -9.767, "lowest_empty_eV": 1.078}, "etchant_with_its_waters": {"molecules": "HO₂⁻ + 2 H₂O", "highest_filled_eV": -8.698}}, "mechanism": "oxidation in several steps", "lowest_path_found": [{"point": "the reactants' complex", "molecules": "Si₄H₁₀ + HO₂⁻ + 2 H₂O", "free_energy_at_25_C_kJ_per_mol": {"ωB97M-V": 27.5, "PBE0-D3(BJ)": 33.9, "r²SCAN-D4": 28.5, "LC-ωPBE-D3(BJ)": 33.3, "CCSD(T)": 32.3, "ωB97M-V in C-PCM": 27.5}, "energy_without_thermal_terms_by_ωB97M-V_kJ_per_mol": -31.1, "centre": "Si2", "centre's_charge": 0.02, "centre's_neighbours": [{"atoms": "Si2–Si4", "group": "SiH₃, which leaves", "length_ang": 2.345, "bond_order": 1.0, "charge": 0.41}, {"atoms": "Si2–Si1", "group": "SiH₃", "length_ang": 2.34, "bond_order": 1.0, "charge": 0.43, "angle_from_the_leaving_atom": 111}, {"atoms": "Si2–Si3", "group": "SiH₃", "length_ang": 2.338, "bond_order": 1.0, "charge": 0.43, "angle_from_the_leaving_atom": 112}, {"atoms": "Si2–H12", "group": "H", "length_ang": 1.498, "bond_order": 0.94, "charge": -0.12, "angle_from_the_leaving_atom": 105}]}, {"point": "saddle 1", "what": "Between the two ends of its descents, Si4–O5 forms.", "unstable_mode_per_cm": "48i", "that_mode_mostly_changes": ["Si4–O5"], "free_energy_at_25_C_kJ_per_mol": {"ωB97M-V": 33.8, "PBE0-D3(BJ)": 38.9, "r²SCAN-D4": 34.5, "LC-ωPBE-D3(BJ)": 39.9, "CCSD(T)": 39.0, "ωB97M-V in C-PCM": 29.2}, "energy_without_thermal_terms_by_ωB97M-V_kJ_per_mol": -28.5, "centre": "Si2", "centre's_charge": 0.01, "centre's_neighbours": [{"atoms": "Si2–Si4", "group": "SiH₃(O), which leaves", "length_ang": 2.337, "bond_order": 0.98, "charge": 0.46}, {"atoms": "Si2–Si1", "group": "SiH₃", "length_ang": 2.343, "bond_order": 1.0, "charge": 0.42, "angle_from_the_leaving_atom": 117}, {"atoms": "Si2–Si3", "group": "SiH₃", "length_ang": 2.346, "bond_order": 1.0, "charge": 0.4, "angle_from_the_leaving_atom": 109}, {"atoms": "Si2–H12", "group": "H", "length_ang": 1.498, "bond_order": 0.94, "charge": -0.12, "angle_from_the_leaving_atom": 110}], "other_changing_bonds": [{"atoms": "Si4–O5", "length_ang": 2.429, "bond_order": 0.13}]}, {"point": "intermediate 1", "what": "an intermediate with the bond whole", "molecules": "Si₄H₁₁O₂⁻ + 2 H₂O", "free_energy_at_25_C_kJ_per_mol": {"ωB97M-V": 22.0, "PBE0-D3(BJ)": 25.7, "r²SCAN-D4": 17.8, "LC-ωPBE-D3(BJ)": 33.8, "CCSD(T)": 27.7, "ωB97M-V in C-PCM": 14.6}, "energy_without_thermal_terms_by_ωB97M-V_kJ_per_mol": -47.8, "centre": "Si2", "centre's_charge": -0.04, "centre's_neighbours": [{"atoms": "Si2–Si4", "group": "SiH₃(O), which leaves", "length_ang": 2.382, "bond_order": 0.89, "charge": 0.58}, {"atoms": "Si2–Si1", "group": "SiH₃", "length_ang": 2.345, "bond_order": 0.99, "charge": 0.39, "angle_from_the_leaving_atom": 120}, {"atoms": "Si2–Si3", "group": "SiH₃", "length_ang": 2.345, "bond_order": 1.01, "charge": 0.39, "angle_from_the_leaving_atom": 108}, {"atoms": "Si2–H12", "group": "H", "length_ang": 1.496, "bond_order": 0.95, "charge": -0.11, "angle_from_the_leaving_atom": 108}]}, {"point": "saddle 2", "what": "Between the two ends of its descents, Si2–O5 forms, Si2–Si4 breaks, O5–O6 breaks and H20 moves from O7 to O6.", "unstable_mode_per_cm": "503i", "that_mode_mostly_changes": ["O5–O6", "Si2–O5"], "free_energy_at_25_C_kJ_per_mol": {"ωB97M-V": 55.3, "PBE0-D3(BJ)": 50.3, "r²SCAN-D4": 18.6, "LC-ωPBE-D3(BJ)": 85.0, "CCSD(T)": 47.5, "ωB97M-V in C-PCM": 44.1}, "energy_without_thermal_terms_by_ωB97M-V_kJ_per_mol": -4.9, "centre": "Si2", "centre's_charge": -0.02, "centre's_neighbours": [{"atoms": "Si2–Si4", "group": "SiH₃(O), which leaves", "length_ang": 2.477, "bond_order": 0.68, "charge": 0.68}, {"atoms": "Si2–Si1", "group": "SiH₃", "length_ang": 2.347, "bond_order": 0.99, "charge": 0.39, "angle_from_the_leaving_atom": 101}, {"atoms": "Si2–Si3", "group": "SiH₃", "length_ang": 2.34, "bond_order": 0.99, "charge": 0.39, "angle_from_the_leaving_atom": 126}, {"atoms": "Si2–O5", "group": "O(O)(Si)", "length_ang": 2.531, "bond_order": 0.18, "charge": -0.59, "hydrogen_bonds_accepted": 1, "angle_from_the_leaving_atom": 42}, {"atoms": "Si2–H12", "group": "H", "length_ang": 1.498, "bond_order": 0.94, "charge": -0.12, "angle_from_the_leaving_atom": 107}], "other_changing_bonds": [{"atoms": "O5–O6", "length_ang": 1.653, "bond_order": 0.78}]}, {"point": "the products' complex", "molecules": "Si₃H₇O⁻ + SiH₄O + 2 H₂O", "free_energy_at_25_C_kJ_per_mol": {"ωB97M-V": -480.3, "PBE0-D3(BJ)": -458.2, "r²SCAN-D4": -473.5, "LC-ωPBE-D3(BJ)": -468.6, "CCSD(T)": -486.2, "ωB97M-V in C-PCM": -488.6}, "energy_without_thermal_terms_by_ωB97M-V_kJ_per_mol": -538.3, "centre": "Si2", "centre's_charge": 0.72, "centre's_neighbours": [{"atoms": "Si2–Si4", "group": "SiH₃(O), which leaves", "length_ang": 4.341, "bond_order": 0, "charge": 1.02}, {"atoms": "Si2–Si1", "group": "SiH₃", "length_ang": 2.361, "bond_order": 0.94, "charge": 0.3}, {"atoms": "Si2–Si3", "group": "SiH₃", "length_ang": 2.362, "bond_order": 0.94, "charge": 0.31}, {"atoms": "Si2–O5", "group": "O", "length_ang": 1.622, "bond_order": 0.88, "charge": -1.01, "hydrogen_bonds_accepted": 3}, {"atoms": "Si2–H12", "group": "H", "length_ang": 1.5, "bond_order": 0.88, "charge": -0.18}], "imaginary_modes_counted_as_real_per_cm": ["9i"]}], "barrier": {"at_25_C_kJ_per_mol": {"ωB97M-V": 55.3, "PBE0-D3(BJ)": 50.3, "r²SCAN-D4": 34.5, "LC-ωPBE-D3(BJ)": 85.0, "CCSD(T)": 47.5, "ωB97M-V in C-PCM": 44.1}, "range_over_the_methods_kJ_per_mol": 50.5, "that_range_as_percent_of_ωB97M-V's_barrier": 91, "by_ωB97M-V_it_runs": "from the separate reactants to saddle 2", "its_parts_by_ωB97M-V_kJ_per_mol": {"energy_in_a_vacuum": -103.4, "the_continuum": 98.5, "zero_point_energy": 7.0, "thermal_enthalpy": -1.0, "minus_T_times_entropy": 54.1}, "the_same_rise_by_the_structures'_B3LYP-D4_kJ_per_mol": 60.6}, "rates": [{"celsius": 25, "barrier_by_ωB97M-V_kJ_per_mol": 55.3, "log10_of_the_rate_per_second_with_1_mol_per_L_of_etchant": {"ωB97M-V": 3.1, "PBE0-D3(BJ)": 4.0, "r²SCAN-D4": 6.8, "LC-ωPBE-D3(BJ)": -2.1, "CCSD(T)": 4.5, "ωB97M-V in C-PCM": 5.1}, "log10_of_the_dilute_rate_constant_from_the_separate_reactants_by_ωB97M-V_L_per_mol_s": 3.1}, {"celsius": 80, "barrier_by_ωB97M-V_kJ_per_mol": 65.0, "log10_of_the_rate_per_second_with_1_mol_per_L_of_etchant": {"ωB97M-V": 3.2, "PBE0-D3(BJ)": 4.0, "r²SCAN-D4": 6.3, "LC-ωPBE-D3(BJ)": -1.1, "CCSD(T)": 4.4, "ωB97M-V in C-PCM": 4.9}}], "another_path": {"mechanism": "oxidation in several steps", "points": ["the reactants' complex", {"point": "saddle 3", "what": "Between the two ends of its descents, Si2–O5 forms.", "unstable_mode_per_cm": "73i", "that_mode_mostly_changes": ["Si2–O5"], "free_energy_at_25_C_kJ_per_mol": {"ωB97M-V": 32.7, "PBE0-D3(BJ)": 39.9, "r²SCAN-D4": 34.2, "LC-ωPBE-D3(BJ)": 41.3, "CCSD(T)": 40.1, "ωB97M-V in C-PCM": 27.2}, "energy_without_thermal_terms_by_ωB97M-V_kJ_per_mol": -27.6, "centre": "Si2", "centre's_charge": 0.12, "centre's_neighbours": [{"atoms": "Si2–Si4", "group": "SiH₃, which leaves", "length_ang": 2.346, "bond_order": 0.98, "charge": 0.39}, {"atoms": "Si2–Si1", "group": "SiH₃", "length_ang": 2.346, "bond_order": 0.98, "charge": 0.41, "angle_from_the_leaving_atom": 120}, {"atoms": "Si2–Si3", "group": "SiH₃", "length_ang": 2.34, "bond_order": 0.99, "charge": 0.4, "angle_from_the_leaving_atom": 117}, {"atoms": "Si2–O5", "group": "O(O)", "length_ang": 2.261, "bond_order": 0.17, "charge": -0.55, "hydrogen_bonds_accepted": 2, "angle_from_the_leaving_atom": 82}, {"atoms": "Si2–H12", "group": "H", "length_ang": 1.54, "bond_order": 0.82, "charge": -0.22, "angle_from_the_leaving_atom": 95}]}, {"point": "intermediate 2", "what": "an adduct", "molecules": "Si₄H₁₁O₂⁻ + 2 H₂O", "free_energy_at_25_C_kJ_per_mol": {"ωB97M-V": 19.7, "PBE0-D3(BJ)": 27.2, "r²SCAN-D4": 20.6, "LC-ωPBE-D3(BJ)": 29.8, "CCSD(T)": 26.5, "ωB97M-V in C-PCM": 13.1}, "energy_without_thermal_terms_by_ωB97M-V_kJ_per_mol": -36.0, "centre": "Si2", "centre's_charge": 0.2, "centre's_neighbours": [{"atoms": "Si2–Si4", "group": "SiH₃, which leaves", "length_ang": 2.352, "bond_order": 0.95, "charge": 0.36}, {"atoms": "Si2–Si1", "group": "SiH₃", "length_ang": 2.34, "bond_order": 0.97, "charge": 0.38, "angle_from_the_leaving_atom": 120}, {"atoms": "Si2–Si3", "group": "SiH₃", "length_ang": 2.342, "bond_order": 0.97, "charge": 0.37, "angle_from_the_leaving_atom": 120}, {"atoms": "Si2–O5", "group": "O(O)", "length_ang": 1.987, "bond_order": 0.3, "charge": -0.53, "hydrogen_bonds_accepted": 2, "angle_from_the_leaving_atom": 87}, {"atoms": "Si2–H12", "group": "H", "length_ang": 1.58, "bond_order": 0.73, "charge": -0.27, "angle_from_the_leaving_atom": 88}], "imaginary_modes_counted_as_real_per_cm": ["5i"]}, {"point": "saddle 4", "what": "Between the two ends of its descents, Si4–O5 forms, Si2–Si4 breaks, O5–O6 breaks and H23 moves from O8 to O6.", "unstable_mode_per_cm": "466i", "that_mode_mostly_changes": ["O5–O6", "Si4–O5"], "free_energy_at_25_C_kJ_per_mol": {"ωB97M-V": 59.5, "PBE0-D3(BJ)": 52.6, "r²SCAN-D4": 24.9, "LC-ωPBE-D3(BJ)": 87.2, "CCSD(T)": 53.0, "ωB97M-V in C-PCM": 50.5}, "energy_without_thermal_terms_by_ωB97M-V_kJ_per_mol": -1.6, "centre": "Si2", "centre's_charge": 0.41, "centre's_neighbours": [{"atoms": "Si2–Si4", "group": "SiH₃, which leaves", "length_ang": 2.47, "bond_order": 0.67, "charge": 0.3}, {"atoms": "Si2–Si1", "group": "SiH₃", "length_ang": 2.346, "bond_order": 0.97, "charge": 0.33, "angle_from_the_leaving_atom": 105}, {"atoms": "Si2–Si3", "group": "SiH₃", "length_ang": 2.406, "bond_order": 0.86, "charge": 0.28, "angle_from_the_leaving_atom": 91}, {"atoms": "Si2–O5", "group": "O(O)", "length_ang": 1.778, "bond_order": 0.51, "charge": -0.57, "hydrogen_bonds_accepted": 1, "angle_from_the_leaving_atom": 70}, {"atoms": "Si2–H12", "group": "H", "length_ang": 1.523, "bond_order": 0.8, "charge": -0.21, "angle_from_the_leaving_atom": 148}], "other_changing_bonds": [{"atoms": "Si4–O5", "length_ang": 2.505, "bond_order": 0.18}, {"atoms": "O5–O6", "length_ang": 1.625, "bond_order": 0.8}]}, "the products' complex"], "barrier_at_25_C_kJ_per_mol": {"ωB97M-V": 59.5, "PBE0-D3(BJ)": 52.6, "r²SCAN-D4": 34.2, "LC-ωPBE-D3(BJ)": 87.2, "CCSD(T)": 53.0, "ωB97M-V in C-PCM": 50.5}}, "net_reaction": {"about": "That bond's reaction with the neutral reagent, between separate molecules in the continuum with no explicit water, each at 1 mol/L but for water, which is pure. The path's own products may differ from these, as by taking up water. Against eight measured equilibria, ωB97M-V's net reactions are 28 kJ/mol (109%) too favourable for the four in which HF replaces a borate's OH, and 6 (47%) off on average for the rest.", "smiles": "OO + [SiH3][SiH]([SiH3])[SiH3] >> O + [SiH3]O[SiH]([SiH3])[SiH3]", "free_energy_at_25_C_kJ_per_mol": {"ωB97M-V": -477.9, "PBE0-D3(BJ)": -451.6, "r²SCAN-D4": -464.6, "LC-ωPBE-D3(BJ)": -467.2, "CCSD(T)": -485.8, "ωB97M-V in C-PCM": -480.0}, "energy_without_thermal_terms_by_ωB97M-V_kJ_per_mol": -492.1}, "other_saddles_or_held_points": {"about": "These are the structures' own B3LYP-D4 energies, with no thermal terms, above the reactants' complex. None is on the paths above.", "list": [{"between": ["intermediate 1", "an intermediate with the bond broken and nothing in its place"], "is_a_saddle": false, "energy_kJ_per_mol": 29.0, "changing_bonds_ang": ["Si–Si 3.81"]}, {"between": ["the reactants' complex", "an intermediate with the bond whole"], "is_a_saddle": true, "energy_kJ_per_mol": 29.6, "changing_bonds_ang": ["Si–O 2.47", "O–H 1.08", "O–H 1.39"]}, {"between": ["the products' complex", "an intermediate with the bond broken and nothing in its place"], "is_a_saddle": true, "energy_kJ_per_mol": 31.2, "changing_bonds_ang": ["Si–O 2.71", "O–O 1.63", "O–H 2.06"]}, {"between": ["the products' complex", "an intermediate with the bond broken and nothing in its place"], "is_a_saddle": true, "energy_kJ_per_mol": 37.4, "changing_bonds_ang": ["Si–O 2.80", "O–O 1.60"]}]}, "starts_in_the_search": 8470, "series": ["Si–SiH₃, with H or SiH₃ on the centre, in which what changes is the number of SiH₃ groups on the centre", "SiH–SiH₃, with SiH₃ or GeH₃ on the centre, in which what changes is the number of GeH₃ groups on the centre", "MH with three M′H₃ groups, one of which leaves, in which what changes is the elements M and M′", "SiH–SiH₃, with SiH₃ or OSiH₃ on the centre, in which what changes is the number of OSiH₃ groups on the centre", "SiH(SiH₃)₂–SiH₃ with each etchant"], "structures_ang": {"the separate cluster": ["Si -0.854 -2.035 -0.219", "Si -0.554 0.232 0.304", "Si -0.176 1.452 -1.663", "Si 1.281 0.477 1.745", "H 0.366 -2.557 -0.890", "H -1.093 -2.835 1.012", "H -2.010 -2.222 -1.136", "H -1.780 0.748 0.977", "H 1.048 0.942 -2.337", "H 0.017 2.896 -1.365", "H -1.322 1.314 -2.602", "H 1.491 1.907 2.096", "H 1.077 -0.292 3.001", "H 2.510 -0.028 1.078"], "the reactants' complex": ["Si 1.604 0.259 -1.878", "Si 0.206 1.638 -0.606", "Si -2.042 1.067 -0.901", "Si 0.808 1.616 1.659", "O -0.233 -1.218 0.082", "O -0.814 -2.266 -0.760", "O 1.843 -2.514 0.998", "O -1.659 -1.357 2.253", "H 0.833 -0.723 -2.680", "H 2.592 -0.463 -1.036", "H 2.394 1.077 -2.847", "H 0.389 3.057 -1.053", "H -2.203 -0.084 -1.831", "H -2.714 0.739 0.382", "H -2.801 2.198 -1.509", "H -0.310 2.105 2.511", "H 1.196 0.265 2.131", "H 1.969 2.524 1.880", "H -1.231 -1.756 -1.475", "H 1.059 -1.984 0.633", "H 2.607 -2.188 0.503", "H -2.372 -0.710 2.150", "H -1.119 -1.282 1.394"], "saddle 1": ["Si -1.485 0.602 -2.095", "Si -1.089 -1.240 -0.703", "Si 0.932 -2.259 -1.319", "Si -1.058 -0.847 1.600", "O 0.378 0.953 0.828", "O -0.434 2.151 0.647", "O 1.753 1.521 2.986", "O 2.358 1.529 -0.826", "H -2.573 1.480 -1.592", "H -0.268 1.421 -2.320", "H -1.920 0.087 -3.426", "H -2.151 -2.242 -1.042", "H 1.014 -3.631 -0.746", "H 1.058 -2.383 -2.798", "H 2.101 -1.490 -0.823", "H 0.232 -1.147 2.270", "H -1.957 -1.931 2.154", "H -1.754 0.378 2.088", "H -1.228 1.949 1.176", "H 1.296 1.083 3.717", "H 1.210 1.285 2.166", "H 1.594 1.283 -0.221", "H 1.992 1.449 -1.719"], "intermediate 1": ["Si -1.351 0.769 -2.492", "Si -0.077 1.716 -0.766", "Si 2.172 1.245 -1.233", "Si -0.508 1.133 1.503", "O -1.967 -1.234 1.809", "O -1.367 -0.400 0.764", "O 0.212 -2.927 2.339", "O 0.253 -2.276 -0.317", "H -1.062 1.397 -3.813", "H -1.081 -0.687 -2.630", "H -2.811 0.935 -2.244", "H -0.214 3.200 -0.899", "H 3.070 1.751 -0.157", "H 2.642 1.834 -2.519", "H 2.380 -0.229 -1.323", "H 0.258 2.429 1.935", "H -1.781 1.528 2.186", "H 0.400 0.234 2.288", "H -0.325 -1.517 -0.031", "H 0.426 -2.792 1.384", "H -1.215 -1.807 2.098", "H 1.043 -1.864 -0.699", "H 0.900 -2.441 2.819"], "saddle 2": ["Si 2.592 -0.921 -2.262", "Si 0.402 -0.614 -1.478", "Si -0.239 -2.666 -0.553", "Si 0.631 1.531 -0.262", "O 0.062 0.278 0.866", "O -0.031 0.785 2.437", "O -2.382 2.140 2.740", "O -2.764 0.154 0.708", "H 2.692 -1.956 -3.330", "H 3.470 -1.359 -1.140", "H 3.164 0.339 -2.811", "H -0.453 -0.352 -2.680", "H -1.621 -2.626 -0.003", "H -0.191 -3.791 -1.531", "H 0.681 -3.017 0.564", "H 1.986 1.775 0.321", "H -0.340 2.583 0.190", "H 0.888 2.141 -1.655", "H -0.098 -0.092 2.850", "H -1.501 1.692 2.658", "H -2.256 3.010 2.332", "H -2.907 0.869 1.359", "H -1.784 0.097 0.682"], "the products' complex": ["Si 0.757 0.167 -2.638", "Si -0.513 -0.958 -0.996", "Si 0.905 -2.585 -0.034", "Si 1.472 0.870 2.404", "O -1.132 0.053 0.111", "O 0.070 0.016 2.362", "O -3.745 0.164 0.561", "O -0.819 2.678 -0.224", "H -0.057 1.128 -3.436", "H 1.869 0.941 -2.018", "H 1.368 -0.799 -3.596", "H -1.574 -1.720 -1.733", "H 0.233 -3.343 1.060", "H 2.139 -1.980 0.540", "H 1.338 -3.577 -1.061", "H 2.120 0.909 1.066", "H 1.253 2.274 2.848", "H 2.390 0.218 3.373", "H -0.450 0.034 1.477", "H -4.073 0.877 -0.006", "H -2.763 0.123 0.373", "H -0.922 1.690 -0.111", "H 0.134 2.819 -0.320"], "saddle 3": ["Si 1.526 -0.011 -2.155", "Si 0.102 1.069 -0.635", "Si -2.212 0.969 -0.966", "Si 0.851 1.569 1.532", "O -0.172 -0.983 0.274", "O -0.444 -2.009 -0.724", "O 2.063 -1.948 1.351", "O -2.022 -1.305 2.155", "H 0.797 -0.532 -3.346", "H 2.302 -1.138 -1.573", "H 2.523 0.969 -2.681", "H 0.297 2.496 -1.180", "H -2.637 1.716 -2.184", "H -2.741 -0.418 -1.114", "H -2.935 1.579 0.187", "H 0.329 2.907 1.934", "H 0.451 0.609 2.593", "H 2.339 1.666 1.561", "H -1.359 -1.812 -0.995", "H 1.228 -1.575 0.942", "H 2.733 -1.848 0.659", "H -1.316 -1.176 1.454", "H -1.703 -0.793 2.912"], "intermediate 2": ["Si 1.667 0.133 -2.059", "Si 0.088 0.827 -0.477", "Si -2.176 0.913 -1.070", "Si 0.793 1.555 1.645", "O -0.085 -0.980 0.332", "O -0.508 -1.992 -0.628", "O 2.277 -1.994 1.201", "O -1.902 -1.127 2.357", "H 1.187 0.433 -3.441", "H 2.062 -1.304 -2.043", "H 2.924 0.920 -1.883", "H 0.255 2.311 -0.991", "H -2.335 1.208 -2.524", "H -2.981 -0.315 -0.792", "H -2.847 2.029 -0.341", "H -0.135 2.621 2.125", "H 0.904 0.557 2.746", "H 2.134 2.196 1.512", "H -1.473 -2.019 -0.500", "H 1.414 -1.625 0.878", "H 2.718 -2.315 0.401", "H -2.750 -0.960 1.920", "H -1.232 -1.070 1.629"], "saddle 4": ["Si 0.479 -1.350 -1.425", "Si -0.192 0.713 -0.531", "Si -1.437 1.495 -2.434", "Si -2.293 0.249 0.684", "O 0.089 0.809 1.222", "O 1.567 1.263 1.725", "O 0.408 -1.682 2.577", "O 3.097 -1.005 1.822", "H 1.088 -1.191 -2.779", "H -0.683 -2.272 -1.580", "H 1.487 -2.064 -0.588", "H 0.970 1.660 -0.799", "H -2.356 0.483 -3.039", "H -0.518 1.934 -3.531", "H -2.300 2.681 -2.136", "H -2.352 -0.683 1.847", "H -2.939 1.520 1.126", "H -3.217 -0.335 -0.340", "H 1.810 1.843 0.978", "H 1.375 -1.697 2.429", "H 0.148 -0.845 2.137", "H 3.177 -1.365 0.926", "H 2.592 -0.160 1.710"]}, "run_times": ["search by a learned potential (OrbMol-v2) plus a model of solvation, 4 runs (9 to 23 atoms): 27 to 1,118 s each on 16 vCPUs (AMD EPYC, Intel Xeon).", "convergence of saddles, with the descents to their ends, by B3LYP-D4 in C-PCM water, in PySCF, 9 runs (23 atoms): 243 to 764 s each on 8 vCPUs (AMD EPYC).", "relaxation of the lowest candidates by B3LYP-D4 in C-PCM water, in PySCF, 4 runs (23 atoms): 291 to 440 s each on 8 vCPUs (AMD EPYC).", "vibrations by B3LYP-D4 in C-PCM water, in PySCF, 10 runs (14 to 23 atoms): 98 to 645 s each on 16 vCPUs (AMD EPYC, Intel Xeon).", "def2-TZVPD single points in PySCF, in four functionals in SMD water, and in ωB97M-V also in C-PCM and a vacuum, 15 runs (3 to 23 atoms): 18 to 984 s each on 4 vCPUs (AMD EPYC, Intel Xeon).", "relaxation of the lowest candidates by B3LYP-D4 in C-PCM water, in PySCF, 5 runs (3 to 15 atoms): 17 to 197 s each on 4 vCPUs (AMD EPYC).", "vibrations by B3LYP-D4 in C-PCM water, in PySCF, 3 runs (3 to 9 atoms): 7 to 74 s each on 4 vCPUs (AMD EPYC).", "search by a learned potential (OrbMol-v2) plus a model of solvation, 2 runs (3 to 4 atoms): 10 to 60 s each on 4 vCPUs (AMD EPYC)."]}